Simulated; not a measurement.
{"formula": "BiGeF7", "space_group": "P2_1", "property": "Pockels effect", "method": {"name": "r²SCAN perturbation theory for χ⁽²⁾, the Raman tensors, the Born charges and the vibrations at Γ, in a clamped cell at 0 K and at low optical frequency", "program": "The DFT code, with our own scripts for combining those by Veithen, Gonze and Ghosez's formula", "known_error": "In our tests on ten bulk crystals with gaps over 1.5 eV in r²SCAN, a main entry was typically 16% from the measured one and 0.6 to 1.3 times it, but three or four times off against films of AlN and GaN, and other entries were rougher."}, "notes": ["r is in Voigt's notation, with x along a, y along b and z normal to both. Symmetry gives the entries that aren't listed, and all change sign in the inverted crystal.", "Each largest value is over all polarisations of the light and directions of the field. The field's sense, which isn't given, is the one that makes r positive, and its parts' signs follow that.", "A field E changes the refractive index n by −n³rE/2.", "The electrons' and the ions' parts are given for the six largest entries only.", "If spin–orbit coupling, which this response leaves out, makes the real gap narrower than r²SCAN's is without it, the electrons' response is probably larger.", "Where a cation has a lone pair, as Pb, Bi and Sn can, r²SCAN can greatly overstate the polar distortion, as it did in PbTiO₃ and Sn₂P₂S₆.", "The tests that give the known error had no compound of Bi.", "The remaining notes are on the crystal's structure and ground state.", "Without spin–orbit coupling, the gap in r²SCAN of a compound of Pb, Bi or Po can be far wider than the real one, as it is in PbTe and Bi₂Te₃.", "With spin–orbit coupling a gap in r²SCAN is usually too narrow, so it needn't be nearer the real one than the gap without."], "values": {"largest_r_pm_per_V": 2.35, "largest_n3r_pm_per_V": 9.47, "largest_n3r_over_the_permittivity_along_the_field_pm_per_V": 0.84, "of_the_largest_r": {"light_polarised": "at θ = 84° from z and φ = 43° from x", "field": "at θ = 80° from z and φ = 52° from x", "electrons_part_pm_per_V": 0.18, "ions_part_pm_per_V": 2.17, "clamped_permittivity_along_the_field": 11.3, "vibrations_that_give_most": [{"frequency_cm-1": 105, "part_pm_per_V": 0.72, "kinetic_energy": "49% on Bi, 40% on F and 12% on Ge"}, {"frequency_cm-1": 98, "part_pm_per_V": 0.63, "kinetic_energy": "53% on F and 37% on Bi"}, {"frequency_cm-1": 211, "part_pm_per_V": 0.47, "kinetic_energy": "85% on F and 14% on Bi"}]}, "r_pm_per_V": {"r12": -1.91, "r22": -1.68, "r61": -1.45, "r43": -1.03, "r32": -0.41, "r63": -0.26, "r52": -0.12, "r41": -0.05}, "electrons_parts_pm_per_V": {"r12": -0.22, "r22": 0.2, "r61": -0.22, "r43": -0.05, "r32": -0.05, "r63": -0.06}, "ions_parts_pm_per_V": {"r12": -1.7, "r22": -1.89, "r61": -1.24, "r43": -0.98, "r32": -0.36, "r63": -0.19}, "refractive_indices_for_light_polarised": {"along b": 1.587, "at θ = 59° from z and φ = 180° from x": 1.59, "at θ = 31° from z and φ = 0° from x": 1.603}}, "structure": {"cell": {"a": 5.972, "b": 5.356, "c": 8.046, "beta": 100.42}, "sites": [["Bi", "2a", 0.1673, 0, 0.1833], ["Ge", "2a", 0.3004, 0.0203, 0.7191], ["F", "2a", 0.0474, 0.8403, 0.7177], ["F", "2a", 0.0884, 0.6513, 0.0335], ["F", "2a", 0.1323, 0.3064, 0.7168], ["F", "2a", 0.2492, 0.0163, 0.4943], ["F", "2a", 0.357, 0.039, 0.9489], ["F", "2a", 0.4523, 0.7126, 0.2842], ["F", "2a", 0.4762, 0.7482, 0.732]], "relaxed_in": "r²SCAN", "starting_structure": "a guess, made by putting other elements into another crystal's structure, and relaxing or resizing it with learned potentials"}, "ground_state": {"method": "r²SCAN", "program": "dft", "energy_above_hull_meV_per_atom": 0, "magnetic_order": "none"}, "notes_on_the_results": {"notes": ["The electrons' response keeps r²SCAN's own gap, which is about 5.5 eV on its k-mesh, though a mesh can miss the band edges. The cell is clamped, as above its acoustic resonances, so the part that a piezoelectric strain adds is left out.", "The product n³r is largest for about the same light and field as r.", "The ratio of n³r to the clamped permittivity along the field is largest for about the same light and field as r."]}, "run_times": {"this_property": ["r²SCAN DFPT Raman tensors and χ⁽²⁾ with their ground state (18 atoms, 18 k-points, 48-point k-mesh for the density and further k-points of its own for the field's response): 51 s on 16 vCPUs (AMD EPYC).", "r²SCAN DFPT Γ-point phonons, permittivity and Born charges with their ground state (18 atoms, 36 k-points, further k-points of its own for the field's response): 53 s on 16 vCPUs (AMD EPYC).", "Together these used 28 vCPU-minutes."]}}